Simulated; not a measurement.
{"formula": "Ba2Nb3WO12", "space_group": "R-3m", "property": "a calculation that gave no result", "of": {"calculation": "magnetocrystalline anisotropy", "settings": {"functional": "r2SCAN", "self-consistent": false}}, "method": {"name": "magnetocrystalline anisotropy, for the crystal as relaxed in r²SCAN+U (U = 3 eV on W)", "program": "dft"}, "notes": ["The remaining notes are on the crystal's structure and ground state.", "The gap in r²SCAN+U may be too narrow, but a U on Mo or W can also open a gap in a crystal that is really a metal.", "The magnetic orders were compared without spin–orbit coupling, which is strong on W, and can change which is lowest.", "r²SCAN+U can choose the wrong magnetic order, or give one to a crystal that really has none.", "A U can give moments to a compound with one d electron that really has none, as it does the metal SrVO₃, and VO₂, whose ions really pair."], "caution": "The crystal's structure or ground state is in some doubt; see the notes after the results.", "structure": {"cell": {"a": 7.42, "c": 17.767}, "sites": [["Ba", "6c", 0, 0, 0.3267], ["Nb", "9d", 0.5, 0, 0.5], ["W", "3a", 0, 0, 0], ["O", "18h", 0.1225, 0.8775, 0.1931], ["O", "18h", 0.1293, 0.8707, 0.9413]], "relaxed_in": "r²SCAN+U (U = 3 eV on W)", "starting_structure": "a calculated one from the Alexandria database"}, "ground_state": {"method": "r²SCAN+U", "program": "dft", "energy_above_hull_meV_per_atom": 120, "magnetic_order": "antiferromagnetic"}, "notes_on_the_results": {"notes": ["The anisotropy is not settled, since the spins' response to spin–orbit coupling could not be solved in second variation. Self-consistent runs, which don't need that response, weren't made.", "The remaining notes are on the crystal's structure and ground state.", "The spins lie 7.3 Å or more apart and hardly couple, so they would be paramagnetic at all but the lowest temperatures.", "The ground state's band edges weren't searched for again with spin–orbit coupling, so its gap with that may be too wide."]}, "run_times": {"this_calculation": ["r²SCAN single point with force-theorem magnetic anisotropy, stopped by an error (36 atoms, 25 k-points, spin-polarised): 44 s on 16 vCPUs (AMD EPYC).", "r²SCAN single point, 2 runs (36 atoms, spin-polarised): 19 s (25 k-points) and 36 s (32 k-points) on 16 vCPUs (AMD EPYC).", "pymatgen, Ewald sums of magnetic dipoles: 1 s on 4 vCPUs (AMD EPYC).", "Together these used 26 vCPU-minutes."]}}